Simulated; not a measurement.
{"formula": "YOF", "space_group": "R-3m", "property": "a dopant's or impurity's charge states, levels and formation energy", "of": {"defect": "In on Y's site"}, "series": ["Guests on Y's site in YOF (R-3m)", "In on Y's site in different crystals"], "results": {"r²SCAN": {"method": {"name": "r²SCAN supercell at one k-point, searched from several starting structures in PBEsol, corrected for its size, and set against HSE06's band edges, with the energies of the states that are stable or nearly so from a larger supercell of 132 atoms", "program": "VASP 6.6.1 for the supercells and the alignment of the band edges, and our DFT code for the host's permittivities, gap in HSE06 and competing phases, with our own scripts for the search, the relaxations and the size correction", "known_error": "As it's run here, against 16 measured levels of s and p elements on a site (12 in Si or Ge), this method was 0.09 eV off on average, or 7% of the gap (34% at worst), where guessing mid-gap is 31% off. That passed our mark. It gave no value for 2 more. The tests of the method as it's run here weren't blind: the calculation, and our rules for which values count, were refined after results on those cases had been seen, though nothing was fitted to them. Formation energies were checked only for 8 interstitial 3d metals in Si, and were 0.43 eV (16%) from measured ones on average, and mostly too low.", "formation_energies": "They are VASP's, all lowered by 0.05 eV, which is our DFT code's difference from it on single points at a charge of 0, each with its own elements. That is because VASP's PAW files here are lighter."}, "values": {"host_band_gap_in_HSE06_eV": 6.64, "stable_charges": [0, -2], "further_charges_may_be_stable": true, "transition_levels": [{"charges": "0/-2", "above_valence_band_eV": 5.0, "below_conduction_band_eV": 1.63}], "formation_energy_with_fermi_level_at_valence_band_top_eV": {"0": 0.8, "-1": 5.87, "-2": 10.81}, "formation_energy_with_fermi_level_in_mid_gap_eV": 0.8, "growth_for_these_energies": {"favours_the_defect": "most", "chemical_potentials_from_elements_at_0_K_eV": {"In": -0.02, "Y": -5.3}, "in_equilibrium_with": ["solid In₂O₃ from the Materials Project", "solid Y₃O₂F₅ (structure by analogy)"]}, "capture_of_a_carrier": {"charge_before": -2, "captures": "hole", "zero_phonon_line_eV": 4.94, "relaxation_energy_eV": 1.42, "mean_phonon_energy_meV": 48, "huang_rhys_factor": 29.8, "classical_barrier_to_nonradiative_capture_eV": 2.17, "emission_peak_if_radiative_eV": 3.51, "emission_width_at_300_K_eV": 0.72}}, "bader_charges": {"method": "Bader's partition of r²SCAN's density in our DFT code, on VASP's structures and spins, in units of e. They are usually much smaller than formal charges.", "by_the_cell's_charge": {"+3": {"guest": 2.1, "atom_that_it_replaces": 2.29, "nearest_neighbours": [{"element": "O", "count": 3, "mean_charge": -1.06, "in_the_perfect_crystal": -1.44}, {"element": "F", "count": 4, "mean_charge": -0.82, "in_the_perfect_crystal": -0.85}]}, "+2": {"guest": 2.1, "atom_that_it_replaces": 2.29, "nearest_neighbours": [{"element": "O", "count": 3, "mean_charge": -1.17, "in_the_perfect_crystal": -1.44}, {"element": "F", "count": 4, "mean_charge": -0.83, "in_the_perfect_crystal": -0.85}]}, "0": {"guest": 2.02, "atom_that_it_replaces": 2.29, "nearest_neighbours": [{"element": "O", "count": 4, "mean_charge": -1.4, "in_the_perfect_crystal": -1.44}, {"element": "F", "count": 4, "mean_charge": -0.84, "in_the_perfect_crystal": -0.85}]}, "−2": {"guest": 0.87, "atom_that_it_replaces": 2.29, "nearest_neighbours": [{"element": "O", "count": 4, "mean_charge": -1.43, "in_the_perfect_crystal": -1.44}, {"element": "F", "count": 4, "mean_charge": -0.86, "in_the_perfect_crystal": -0.85}]}}}, "second_code": {"method": "Our DFT code repeated the stable states in r²SCAN as single points on VASP's structures and spins, with its own PAW files and its own energies of the elements. It then searched each for a lower electronic state, with the spin free and the atoms held. The structures, the band edges, any change in a larger supercell and any hydrogen-like estimate are taken from the first calculation, so those aren't checked. For a localised carrier only the closed shell at its structure was repeated, since its energy is taken from that.", "levels_above_valence_band": {"(0/−2)": {"VASP_eV": 5.0, "dft_eV": 5.0, "difference_as_percent_of_the_gap": 0.0}}, "formation_energy_from_the_elements_in_mid_gap": {"VASP_eV": 6.13, "dft_eV": 6.08, "difference_as_percent": -0.8}, "search_by_charge": {"+3": "It found no state more than 0.05 eV lower.", "+2": "It found no state more than 0.05 eV lower.", "0": "It found no state more than 0.05 eV lower.", "−2": "It found no state more than 0.05 eV lower."}}, "g0w0": {"method": "Our DFT code ran G₀W₀ from r²SCAN, without spin–orbit coupling, on the host's own cell, with a k-mesh of 8×8×4, and on the defect's closed shells, with the supercell's 66 sites and one k-point. A closed shell's quasiparticle gives the level with the atoms held, and our own code corrects that for the cell's size, taking its charge as a point. VASP's energy of the relaxation that follows is added where an electron leaves, and subtracted where one arrives. A level that takes several electrons at once is the mean of its steps. These levels weren't converged in the cell's size or checked against measurements, and a d or f level can depend strongly on the functional from which G₀W₀ starts.", "host's_gap_eV": 7.62, "levels": {"(0/−2)": {"r²SCAN's_level_as_percent_of_HSE06's_gap": 75, "G₀W₀'s_level_above_its_valence_band_eV": 5.44, "as_percent_of_its_gap": 71, "steps": [{"from_charge": 0, "to_charge": -1, "G₀W₀'s_level_with_the_atoms_held_eV": 6.96, "r²SCAN's_relaxation_energy_eV": 1.3, "change_in_a_larger_supercell_eV": -0.01}, {"from_charge": -2, "to_charge": -1, "G₀W₀'s_level_with_the_atoms_held_eV": 3.86, "r²SCAN's_relaxation_energy_eV": 1.42, "change_in_a_larger_supercell_eV": -0.03}]}}}}, "HSE06": {"method": {"name": "HSE06 supercell at one k-point, with the atoms relaxed from where r²SCAN left them after a search in PBEsol, and corrected for its size, with r²SCAN's changes of energy in a larger supercell of 132 atoms", "program": "Our DFT code, after the semilocal runs in VASP 6.6.1, with our own scripts for the search, the relaxations and the size correction", "known_error": "As it's run here, against 18 measured levels of s and p elements on a site (13 in Si or Ge), this method was 0.08 eV off on average, or 9% of the gap (36% at worst), and mostly too high, where guessing mid-gap is 32% off. That passed our mark. The tests of the method as it's run here weren't blind: the calculation, and our rules for which values count, were refined after results on those cases had been seen, though nothing was fitted to them."}, "values": {"host_band_gap_eV": 6.64, "stable_charges": null, "transition_levels": [{"charges": "+2/0", "above_valence_band_eV": null, "below_conduction_band_eV": null}, {"charges": "0/-2", "above_valence_band_eV": 4.96, "below_conduction_band_eV": 1.68}]}}, "DD-RSH-CAM": {"method": {"name": "DD-RSH-CAM supercell at one k-point, with the atoms relaxed from where r²SCAN left them after a search in PBEsol, and also from where the other hybrid did, and corrected for its size, with r²SCAN's changes of energy in a larger supercell of 132 atoms", "program": "Our DFT code, after the semilocal runs in VASP 6.6.1, with our own scripts for the search, the relaxations and the size correction", "known_error": "As it's run here, against 16 measured levels of s and p elements on a site (13 in Si or Ge), this method was 0.10 eV off on average, or 10% of the gap (42% at worst), and mostly too high, where guessing mid-gap is 31% off. That passed our mark. It gave no value for 2 more. The tests of the method as it's run here weren't blind: the calculation, and our rules for which values count, were refined after results on those cases had been seen, though nothing was fitted to them."}, "values": {"host_band_gap_eV": 8.52, "stable_charges": null, "transition_levels": [{"charges": "+2/0", "above_valence_band_eV": null, "below_conduction_band_eV": null}, {"charges": "0/-2", "above_valence_band_eV": 6.22, "below_conduction_band_eV": 2.3}]}}}, "formation_energy_from_the_elements_in_mid_gap": {"about": "The guest comes from its element at 0 K, and any atom that it replaces returns to its own, so no compound limits their chemical potentials. The Fermi level is in the middle of HSE06's gap, and each method has its own lowest charge there. The elements have r²SCAN's structures and magnetic orders in each method, but for weak moments and moves worth under 0.05 eV, and any change that r²SCAN found in a larger supercell is added in each. Unless it's noted otherwise, the r²SCAN and rev-vdW-DF2 values are VASP's, shifted by our DFT code's difference from it on single points in r²SCAN. The HSE06 value comes from the same code and supercells as its levels, with no dispersion forces. The rev-vdW-DF2 value comes from single points in VASP on r²SCAN's structures and spins, at each charge within 0.5 eV of the lowest in r²SCAN. HSE06's and rev-vdW-DF2's formation energies haven't been checked against measurements. HSE06's value rests on elemental Y, and a hybrid is poorly suited to a metal with partly filled d bands.", "r²SCAN": {"program": "VASP, shifted towards our DFT code", "charge": 0, "energy_eV": 6.08}, "HSE06": {"program": "our DFT code", "charge": 0, "energy_eV": 6.26, "by_charge_with_fermi_level_at_valence_band_top_eV": {"0": 6.26, "−2": 16.17}}, "rev-vdW-DF2": {"program": "VASP, shifted towards our DFT code", "charge": 0, "energy_eV": 6.14}, "agreement": {"on_the_sign": "they agree", "spread_eV": 0.18, "spread_as_percent_of_the_mean_size": 3}}, "explaining_quantities": {"about": "These are for the first supercell, and the charges that came out stable, except those whose energy is only an estimate. Each functional relaxes from the last one's structure, and stops once it's predicted to gain under 8 meV more (16 in r²SCAN, after its first step), so distances may be a few hundredths of an Å off its own minimum, or still the last one's. One k-point can split bonds that should be equal, by as much as 6% for a soft centre in a narrow gap, and so a splitting of that size doesn't show a real distortion. A guest's move off its site may be false too. Orbitals are Kohn–Sham ones at the supercell's one k-point, which misses the band edges, and count from that functional's own valence-band top with no correction for the cell's charge, so they aren't transition levels. The nearest atoms needn't all be bonded.", "host_band_edges_on_r²SCAN's_structure_with_the_mean_potentials_aligned": {"r²SCAN": {"valence_band_top_eV": 0.0, "conduction_band_bottom_eV": 5.5}, "HSE06": {"valence_band_top_eV": -0.74, "conduction_band_bottom_eV": 5.89}}, "host_static_permittivity_in_r²SCAN_principal_values": [11.8, 12.6, 12.6], "r²SCAN": {"moments_and_shares": "within VASP's atomic spheres", "nearest_atoms_of_the_replaced_atom_Å": {"O": [2.26, 2.26, 2.26, 2.27], "F": [2.42, 2.43, 2.43, 2.43]}, "by_charge": {"+3": {"is_settled": false, "nearest_atoms_Å": {"O": [2.1, 2.1, 2.19, 2.73], "F": [2.12, 2.18, 2.3, 2.31]}, "guest_off_its_site_Å": 0.48, "largest_move_of_a_host_atom_Å": 1.29, "the_cell's_moment_μB": 1, "moment_on_the_guest_μB": 0.0, "highest_filled_orbital": {"eV": 0.01, "percent_on_the_guest": 0}, "lowest_empty_orbital": {"eV": 0.21, "percent_on_the_guest": 0}}, "+2": {"is_settled": false, "nearest_atoms_Å": {"O": [2.08, 2.12, 2.13, 2.71], "F": [2.16, 2.22, 2.34, 2.36]}, "guest_off_its_site_Å": 0.4, "largest_move_of_a_host_atom_Å": 1.34, "the_cell's_moment_μB": 0, "highest_filled_orbital": {"eV": 0.03, "percent_on_the_guest": 0}, "lowest_empty_orbital": {"eV": 4.53, "percent_on_the_guest": 4}}, "+1": {"is_settled": false, "nearest_atoms_Å": {"O": [2.12, 2.12, 2.12, 2.61], "F": [2.21, 2.45, 2.45, 2.45]}, "guest_off_its_site_Å": 0.12, "largest_move_of_a_host_atom_Å": 0.21, "percent_of_the_trapped_carrier_on_the_guest": 1}, "0": {"nearest_atoms_Å": {"O": [2.13, 2.13, 2.13, 2.29], "F": [2.32, 2.57, 2.58, 2.58]}, "guest_off_its_site_Å": 0.07, "largest_move_of_a_host_atom_Å": 0.16, "the_cell's_moment_μB": 0, "highest_filled_orbital": {"eV": -0.07, "percent_on_the_guest": 0}, "lowest_empty_orbital": {"eV": 4.93, "percent_on_the_guest": 44}}, "-2": {"nearest_atoms_Å": {"O": [2.47, 2.51, 2.52, 2.52], "F": [2.7, 2.71, 2.73, 2.73]}, "guest_off_its_site_Å": 0.02, "largest_move_of_a_host_atom_Å": 0.31, "the_cell's_moment_μB": 0, "highest_filled_orbital": {"eV": 3.2, "percent_on_the_guest": 55}, "lowest_empty_orbital": {"eV": 5.68, "percent_on_the_guest": 1}}}}, "HSE06": {"moments_and_shares": "Hirshfeld's and Voronoi's, in our DFT code", "nearest_atoms_of_the_replaced_atom_Å": {"O": [2.26, 2.26, 2.26, 2.26], "F": [2.43, 2.43, 2.43, 2.43]}, "by_charge": {"+3": {"is_settled": false, "nearest_atoms_Å": {"O": [2.1, 2.1, 2.19, 2.73], "F": [2.12, 2.17, 2.31, 2.32]}, "guest_off_its_site_Å": 0.49, "largest_move_of_a_host_atom_Å": 1.3, "the_cell's_moment_μB": 1, "moment_on_the_guest_μB": 0.01, "highest_filled_orbital": {"eV": -0.03, "percent_on_the_guest": 0}, "lowest_empty_orbital": {"eV": 2.02, "percent_on_the_guest": 0}}, "+2": {"is_settled": false, "nearest_atoms_Å": {"O": [2.08, 2.12, 2.12, 2.7], "F": [2.15, 2.21, 2.36, 2.38]}, "guest_off_its_site_Å": 0.41, "largest_move_of_a_host_atom_Å": 1.34, "the_cell's_moment_μB": 0, "highest_filled_orbital": {"eV": 0.06, "percent_on_the_guest": 0}, "lowest_empty_orbital": {"eV": 6.22, "percent_on_the_guest": 18}}, "0": {"is_settled": false, "nearest_atoms_Å": {"O": [2.12, 2.12, 2.12, 2.26], "F": [2.36, 2.62, 2.62, 2.63]}, "guest_off_its_site_Å": 0.1, "largest_move_of_a_host_atom_Å": 0.17, "the_cell's_moment_μB": 0, "highest_filled_orbital": {"eV": -0.06, "percent_on_the_guest": 0}, "lowest_empty_orbital": {"eV": 6.07}}, "-2": {"is_settled": false, "nearest_atoms_Å": {"O": [2.45, 2.52, 2.53, 2.53], "F": [2.72, 2.73, 2.74, 2.74]}, "guest_off_its_site_Å": 0.03, "largest_move_of_a_host_atom_Å": 0.33, "the_cell's_moment_μB": 0, "highest_filled_orbital": {"eV": 3.48, "percent_on_the_guest": 47}, "lowest_empty_orbital": {"eV": 6.8, "percent_on_the_guest": 1}}}}, "DD-RSH-CAM": {"moments_and_shares": "Hirshfeld's and Voronoi's, in our DFT code", "nearest_atoms_of_the_replaced_atom_Å": {"O": [2.26, 2.26, 2.26, 2.26], "F": [2.43, 2.43, 2.43, 2.43]}, "by_charge": {"+3": {"is_settled": false, "nearest_atoms_Å": {"O": [2.1, 2.1, 2.19, 2.75], "F": [2.1, 2.16, 2.31, 2.31]}, "guest_off_its_site_Å": 0.5, "largest_move_of_a_host_atom_Å": 1.35, "the_cell's_moment_μB": 1, "moment_on_the_guest_μB": 0.0, "highest_filled_orbital": {"eV": -0.01, "percent_on_the_guest": 0}, "lowest_empty_orbital": {"eV": 4.8, "percent_on_the_guest": 0}}, "+2": {"is_settled": false, "nearest_atoms_Å": {"O": [2.07, 2.11, 2.11, 2.7], "F": [2.13, 2.2, 2.37, 2.39]}, "guest_off_its_site_Å": 0.41, "largest_move_of_a_host_atom_Å": 1.37, "the_cell's_moment_μB": 0, "highest_filled_orbital": {"eV": -0.01, "percent_on_the_guest": 0}, "lowest_empty_orbital": {"eV": 8.28, "percent_on_the_guest": 24}}, "0": {"is_settled": false, "nearest_atoms_Å": {"O": [2.09, 2.09, 2.1, 2.24], "F": [2.36, 2.68, 2.69, 2.7]}, "guest_off_its_site_Å": 0.13, "largest_move_of_a_host_atom_Å": 0.21, "the_cell's_moment_μB": 0, "highest_filled_orbital": {"eV": -0.07, "percent_on_the_guest": 0}, "lowest_empty_orbital": {"eV": 8.06, "percent_on_the_guest": 29}}, "-2": {"is_settled": false, "nearest_atoms_Å": {"O": [2.43, 2.53, 2.54, 2.54], "F": [2.75, 2.77, 2.78, 2.8]}, "guest_off_its_site_Å": 0.02, "largest_move_of_a_host_atom_Å": 0.38, "the_cell's_moment_μB": 0, "highest_filled_orbital": {"eV": 3.97, "percent_on_the_guest": 50}, "lowest_empty_orbital": {"eV": 8.68, "percent_on_the_guest": 2}}}}}, "structure": {"host": {"relaxed_in": "r²SCAN", "relaxed_by": "our DFT code", "cell": {"a": 3.796, "c": 18.899}, "sites": [["Y", "6c", 0, 0, 0.2415], ["O", "6c", 0, 0, 0.1213], ["F", "6c", 0, 0, 0.3695]], "starting_structure": "a measured one from the Crystallography Open Database"}, "defect_in_r²SCAN": {"supercell_vectors_Å": [[7.592, -6.575, 0.0], [-7.592, -2.192, 6.3], [-1.898, -7.671, -6.3]], "the_16_nearest_atoms_from_the_guest_by_charge_Å": {"+3, not settled": [["O", 1.52, 1.14, -0.89], ["O", -0.2, -1.89, -0.89], ["F", -0.2, 0.14, 2.11], ["F", 1.75, -0.99, 0.85], ["O", -1.26, 0.74, -1.63], ["F", -2.12, -0.66, 0.6], ["F", -0.52, 2.18, 0.58], ["O", -0.48, 0.28, -2.67], ["Y", 1.65, -3.14, -0.35], ["Y", 3.55, 0.2, -0.33], ["Y", 1.68, -0.93, 3.19], ["Y", -2.18, -3.09, -0.32], ["Y", 1.59, 3.43, -0.35], ["Y", 1.71, 1.33, -3.19], ["Y", -0.29, -2.15, -3.21], ["Y", -2.14, -0.93, 3.12]], "+2, not settled": [["O", -1.18, 0.69, -1.57], ["O", 1.61, 1.14, -0.79], ["O", -0.17, -1.96, -0.81], ["F", -0.17, 0.13, 2.15], ["F", 1.75, -1.02, 0.9], ["F", -2.1, -0.75, 0.71], ["F", -0.42, 2.21, 0.69], ["O", -0.32, 0.19, -2.68], ["Y", 1.68, -3.16, -0.3], ["Y", 3.59, 0.16, -0.27], ["Y", 1.7, 1.28, -3.09], ["Y", -0.26, -2.11, -3.12], ["Y", 1.64, 3.39, -0.27], ["Y", -2.12, -3.12, -0.26], ["Y", 1.72, -0.95, 3.24], ["Y", -2.11, -0.96, 3.18]], "+1, not settled": [["O", 0.0, -2.0, -0.71], ["O", 1.73, 1.0, -0.71], ["O", -1.73, 1.0, -0.72], ["F", 0.0, 0.01, 2.21], ["F", -0.01, 2.25, 0.96], ["F", -1.95, -1.12, 0.97], ["F", 1.95, -1.12, 0.98], ["O", -0.02, 0.02, -2.61], ["Y", -0.01, -2.26, -2.99], ["Y", 1.96, 1.15, -3.0], ["Y", 1.87, 3.28, -0.13], ["Y", 3.78, -0.02, -0.11], ["Y", -1.98, 1.15, -3.01], ["Y", -3.78, -0.01, -0.13], ["Y", -1.92, -3.26, -0.11], ["Y", 1.91, -3.26, -0.12]], "0": [["O", -1.81, 1.04, -0.43], ["O", 0.0, -2.09, -0.44], ["O", 1.81, 1.04, -0.44], ["O", 0.0, 0.0, -2.29], ["F", 0.0, 0.01, 2.32], ["F", 0.0, 2.3, 1.15], ["F", -1.99, -1.16, 1.16], ["F", 1.99, -1.15, 1.17], ["Y", 0.0, -2.18, -2.77], ["Y", 1.89, 1.09, -2.77], ["Y", -1.89, 1.09, -2.77], ["Y", 1.88, 3.28, 0.08], ["Y", -1.88, 3.28, 0.08], ["Y", -3.78, -0.01, 0.08], ["Y", 1.9, -3.27, 0.08], ["Y", 3.78, -0.01, 0.07]], "-2": [["O", 0.01, -0.01, -2.47], ["O", -2.1, 1.21, -0.64], ["O", 2.11, 1.22, -0.64], ["O", 0.0, -2.43, -0.66], ["F", 2.14, -1.23, 1.11], ["F", -0.02, 0.03, 2.7], ["F", -2.16, -1.22, 1.13], ["F", 0.0, 2.48, 1.15], ["Y", -1.89, 1.09, -2.84], ["Y", 1.9, 1.1, -2.84], ["Y", 0.01, -2.2, -2.84], ["Y", -1.9, -3.28, -0.04], ["Y", 1.91, -3.28, -0.03], ["Y", 3.8, 0.0, -0.03], ["Y", -3.8, 0.0, -0.03], ["Y", 1.88, 3.3, -0.01]]}}}, "notes": {"on all the methods": ["Charges from +4 to −2 were calculated, in a supercell of 66 atoms whose images lie 10.0 Å apart. There, at one mean-value k-point, away from Γ, VASP relaxed 89 defect structures with PBEsol, and then, with r²SCAN, the best at each charge that the defect held. A relaxation stops, often at its first step in the second functional, once it is predicted to gain under 4 meV more in the first or 8 meV in the second (16 after its first step), and that gain is counted. One that runs out of steps may have up to 50 meV left. The size correction (after Kumagai and Oba) uses a static permittivity of 11.8 to 12.6 by axis. Of the structures in PBEsol, 48 began from random distortions, at charges of +3, +2, +1, 0, −1 and −2, and 33 of these came to no usable end. Where PBEsol left other forms near the best there, the lowest few were relaxed in r²SCAN too. Last, nine in PBEsol began from the best structure of a nearby charge. That stage found no clearly lower state that is counted.", "An electron that might trap itself beside it wasn't sought.", "This In has no valence electron left to give once the defect's charge is 0, so at +2 the further holes are on the host's atoms.", "Only the nearest neighbours are listed, so longer bonds may be left out.", "Every value leaves out spin–orbit coupling, which in r²SCAN hardly changes the host's gap.", "The host was relaxed with its symmetry kept. On a coarser k-mesh that both codes took, VASP's gap with the supercell's PAW files differs from our DFT code's in HSE06 by −0.002 eV (+0.0%), and in DD-RSH-CAM by +0.013 eV (+0.2%).", "DD-RSH-CAM's share of exact exchange comes from the electronic permittivity in r²SCAN, and wasn't made self-consistent. Fitted to the screening in the random-phase approximation on r²SCAN's bands, its inverse range is 1.47 Å⁻¹.", "The search can still miss a lower structure. In 91 settled defects of a random sample, twelve further random starting structures at each charge that they held lowered the least energy at some Fermi level by over 0.1 eV in 11, in r²SCAN's first supercell. The median of those falls was 0.4 eV (17% of the gap), and the largest 1.9 eV. Counting unstable charges too, 27 of 424 states fell by over 0.1 eV. This record's values include no such further random structures.", "To scale any error here, 0.1 eV is 1.5% of this crystal's gap in HSE06. The tests and other runs of ours that the methods' notes cite mostly used earlier builds of the programs."], "on r²SCAN": ["Aligned by the mean electrostatic potential, HSE06's valence-band top lies 0.74 eV below r²SCAN's, and its conduction-band bottom 0.39 eV above r²SCAN's, whose gap is 5.50 eV with the supercell's settings. Unless it is said below, a deep level stays put while those edges move, so its depth changes by that edge's shift.", "With r²SCAN, VASP also relaxed the states that are stable or nearly so in a larger supercell, of 132 atoms whose images lie 12.8 Å apart, and corrected them likewise. That changed their energies by +0.21 eV at +3, +0.09 eV at +2, +0.04 eV at +1 with the hole trapped, +0.02 eV at +1 with the hole trapped in another way, +0.01 eV at 0, −0.01 eV at −1 and −0.04 eV at −2. The results include those changes, while the structures and the relaxation that follows a capture are the first cell's. Any other charge takes the change of the nearest one that was repeated without a trapped carrier. Counting from the valence-band top, the first cell alone gave (+3/+2) at 0.29 eV; (+2/+1) unsettled at 0.66 eV; (+1/0) at 1.13 eV; (0/−2) at 5.03 eV. Not all of that is settled. A still larger cell might move (+3/+2) by up to as much again, either way.", "The charges' crossing (+2/0) lies 0.85 eV above the valence-band top. The level (0/−2) takes more than one electron at once, but there the charge −1 lies 0.07 eV higher, so near that a negative U isn't shown.", "At a charge of 0, it has 4 O at 2.13 to 2.29 Å and 4 F at 2.32 to 2.58 Å, where Y had 4 O at 2.26 Å and 4 F at 2.43 Å. At a charge of +2, it has 3 O at 2.08 to 2.13 Å and 4 F at 2.16 to 2.36 Å, where Y had 4 O at 2.26 Å and 4 F at 2.43 Å (of which 1 O is now 2.71 Å away), and lies 0.4 Å off the site, and one O atom has moved 1.3 Å off its site, and two O have formed a bond of 1.49 Å. At a charge of −2, it has 4 O at 2.47 to 2.52 Å and 4 F at 2.70 to 2.73 Å, where Y had 4 O at 2.26 Å and 4 F at 2.43 Å. At a charge of +3, with one unpaired electron and 77% of the atoms' spin on two O, it has 3 O at 2.10 to 2.19 Å and 4 F at 2.12 to 2.31 Å, where Y had 4 O at 2.26 Å and 4 F at 2.43 Å (of which 1 O is now 2.73 Å away), and lies 0.5 Å off the site, and one O atom has moved 1.3 Å off its site, and two O have formed a bond of 1.38 Å. At a charge of +1 the defect has the localised hole. 70% of its orbital is on one O, with 7% on another O nearby. The first O's 3 bonds to Y, of 2.23 Å, lengthen by 0.07 Å, and its bond to In, of 2.29 Å, lengthens by 0.32 Å.", "At a charge of −2 the defect can capture a hole from the valence-band top, which frees 4.94 eV. The atoms then move, by 2.4 amu^½ Å in mass-weighted distance, and give 1.42 eV to phonons, so the emission peaks at 3.51 eV. Of that relaxation, 0.46 eV is the correction for the cell's size, mostly for the ions' polarisation beyond it. The motion and its forces are only those within the cell. By the forces that set off that motion, the phonons' mean energy is 48 meV, and so the Huang–Rhys factor is 30. That makes the band 0.61 eV wide at half its height in the cold, and 0.72 eV at 300 K. The two states' parabolas cross 2.2 eV up, which is the classical barrier to capture without light. Any error in HSE06's gap passes into these energies. This capture is at the level (−1/−2), 4.94 eV above the valence-band top and 1.70 eV below the conduction-band bottom. That isn't among the levels above, since the state at a charge of −1 misses being stable by 0.07 eV where it comes nearest. In that state, with one unpaired electron and 56% of the atoms' spin on one In, it has 4 O at 2.29 Å and 4 F at 2.67 Å, where Y had 4 O at 2.26 Å and 4 F at 2.43 Å. Stiff modes rule the phonons' mean energy, so the Huang–Rhys factor is a lower bound. The hole is taken from its band's edge, though by this method it first traps itself in this crystal, by 0.97 eV, which would lower the zero-phonon line by as much. In our tests of an earlier version of this method in GaN, emission peaks were 0.15 to 0.9 eV too low, or 4 to 26% of its gap.", "At a charge of +3, some of the holes are in a bond between the host's own O atoms. In r²SCAN the lowest such bond that we found in the perfect crystal, calculated likewise, has its own level (+2/0) 0.69 eV above the valence-band top. The defect's state in r²SCAN lies 0.63 eV higher than it would with such holes in such bonds far away, so that method counts no charge from +3 up. A hole traps itself beside it by 1.11 eV, and in the perfect crystal by 0.97 eV, so the defect hardly binds it, and the energy and levels at a charge of +1 aren't counted. Whether a charge more positive than 0 is stable isn't known, since that turns on an energy that this method can't give.", "These numbers aren't settled, and are only for information. With the Fermi level at the valence-band top, the formation energy came out at −1.07 eV at a charge of +3, −0.91 eV at +2 and −0.31 eV at +1. A localised carrier's energy is from an orbital of the distorted cell without it, and moves with its band edge from r²SCAN to HSE06. Counted from the valence-band top, the runs put the level (+3/+2) at 0.17 eV, the level (+2/+1) at 0.59 eV and the level (+1/0) at 1.11 eV.", "F₂ and O₂ are taken as no richer than at 1000 K and 1 bar, and all else is at 0 K. With the Fermi level less than 1.24 eV below the conduction-band bottom its energy is below zero, so it would form until it had pushed the Fermi level back.", "HSE06 often makes so wide a gap too narrow, by a few tenths of an eV or, in the widest, by over 2 eV, so levels may lie further from one edge or both than is given, and one just inside the true gap may be missed. The edges' error also passes into the formation energies of charged states, and of those with a shallow or localised carrier.", "The chemical potentials rest on energies at 0 K in r²SCAN, by our DFT code, of the elements, the host and any competing phases, each relaxed within its symmetry and searched for lower magnetic states in small cells. Those phases were picked from lists of known and predicted crystals by earlier calculations and learned potentials' estimates, so one may have been missed. Unmeasured cells that seem to be only the host with a little of the guest weren't counted.", "The formation energy depends only on the difference between the two chemical potentials, and other pairs may give the same.", "The potentials depend on a compound of which our lists have no measured structure. If it isn't really so stable, the defect would usually cost less.", "Between the charges +3 and +2 this In's Bader charge changes by only 0.01 e, so the carriers that make that difference probably lie mostly on the host's atoms.", "Between the charges +2 and 0 this In's Bader charge changes by only 0.08 e, so the carriers that make that difference probably lie mostly on the host's atoms."], "on HSE06": ["Our DFT code then relaxed the perfect cell and seven of the defect's structures in HSE06, on the same lattice. The perfect cell's atoms moved by up to 0.01 Å, which gained 0.02 eV, and the defect's structures were given the same moves beforehand. The valence-band top and the gap of 6.64 eV are HSE06's by our DFT code for the crystal's own cell, whose atoms were relaxed likewise, but on a k-mesh and with its symmetry kept. That hardly changed the gap.", "The study in r²SCAN has these doubts. At a charge of +3, some of the holes are in a bond between the host's own O atoms. In r²SCAN the lowest such bond that we found in the perfect crystal, calculated likewise, has its own level (+2/0) 0.69 eV above the valence-band top. The defect's state in r²SCAN lies 0.63 eV higher than it would with such holes in such bonds far away, so that method counts no charge from +3 up. A hole traps itself beside it by 1.11 eV, and in the perfect crystal by 0.97 eV, so the defect hardly binds it, and the energy and levels at a charge of +1 aren't counted. Whether a charge more positive than 0 is stable isn't known, since that turns on an energy that this method can't give. The hybrid started only from its structures, so a level beside a charge of +1 isn't settled here either.", "A charge of +3 isn't counted, since in r²SCAN the last carrier at +3 lies on the host, and is repelled by the defect.", "At each structure's end our DFT code searched for a lower electronic state, with the net spin free. The atoms were held in that search, so it can miss a state that is lower only once they have moved. For the states that count it found none more than 0.03 eV lower.", "With r²SCAN, VASP also relaxed the states that are stable or nearly so in a larger supercell, of 132 atoms whose images lie 12.8 Å apart, and corrected them likewise. That changed their energies by +0.21 eV at +3, +0.09 eV at +2, +0.02 eV at +1, +0.01 eV at 0, −0.01 eV at −1 and −0.04 eV at −2. HSE06 wasn't run in that cell, and its energies at those charges are given the same changes. A still larger cell might move a level by up to as much again, either way. Any other charge takes the change of the nearest one that was repeated without a trapped carrier. Where its own hole is spread and not trapped, that state takes the change of the one without it.", "As the Fermi level rises through the gap, the defect's charge seems to go from +3 to +2, then 0, then −2. (+3/+2) isn't settled, and came out 0.21 eV above the valence-band top and 6.43 eV below the conduction-band bottom. (+2/0) isn't settled, and came out 1.07 eV above the valence-band top and 5.57 eV below the conduction-band bottom. It takes more than one electron at once (negative U), and there the charge +1 lies 0.45 eV higher. (0/−2) lies 4.96 eV above the valence-band top and 1.68 eV below the conduction-band bottom. It takes more than one electron at once (negative U), and there the charge −1 lies 0.11 eV higher.", "Counting from the valence-band top, the study from r²SCAN's energies, in the same gap, has (+3/+2) at 0.17 eV; (+2/+1) unsettled at 0.59 eV; (+1/0) at 1.11 eV; (0/−2) at 5.01 eV. That study's energy at a charge of +1 isn't plain r²SCAN's, whose self-interaction tends to spread a carrier. The trapped hole's energy is taken from its orbital, as calculated in the same structure without that carrier. Not all of that study's levels are settled.", "At a charge of 0, it has 4 O at 2.12 to 2.26 Å and 4 F at 2.36 to 2.63 Å, where Y had 4 O at 2.26 Å and 4 F at 2.43 Å. At a charge of +2, it has 3 O at 2.08 to 2.12 Å and 4 F at 2.15 to 2.38 Å, where Y had 4 O at 2.26 Å and 4 F at 2.43 Å (of which 1 O is now 2.70 Å away), and lies 0.4 Å off the site, and one O atom has moved 1.3 Å off its site, and two O have formed a bond of 1.47 Å. At a charge of −2, it has 4 O at 2.45 to 2.53 Å and 4 F at 2.72 to 2.74 Å, where Y had 4 O at 2.26 Å and 4 F at 2.43 Å. At a charge of +3, with one unpaired electron and 91% of the atoms' spin on two O, it has 3 O at 2.10 to 2.19 Å and 4 F at 2.12 to 2.32 Å, where Y had 4 O at 2.26 Å and 4 F at 2.43 Å (of which 1 O is now 2.73 Å away), and lies 0.5 Å off the site, and one O atom has moved 1.3 Å off its site, and two O have formed a bond of 1.30 Å.", "The defect's own relaxation in HSE06 gained 0.14 eV at +3, 0.03 eV at +2, 0.02 eV at +1, 0.02 eV at 0, 0.02 eV at −1 and 0.01 eV at −2. With self-interaction taken out, the study in r²SCAN traps a hole 1.11 eV from the valence-band top, at a charge of +1. Methods can differ by half an eV or more on such a carrier, even on one structure.", "The following capture's numbers are only for information, and aren't settled, since one of its two states isn't counted as stable. At a charge of −2 the defect can capture a hole from the valence-band top, which frees 4.85 eV. The atoms then move, by 2.5 amu^½ Å in mass-weighted distance, and give 1.51 eV to phonons, so the emission peaks at 3.34 eV. Of that relaxation, 0.45 eV is the correction for the cell's size, mostly for the ions' polarisation beyond it. The motion and its forces are only those within the cell. By the forces that set off that motion, the phonons' mean energy is 49 meV, and so the Huang–Rhys factor is 31. That makes the band 0.64 eV wide at half its height in the cold, and 0.75 eV at 300 K. The two states' parabolas cross 1.8 eV up, which is the classical barrier to capture without light. Any error in HSE06's gap passes into these energies. This capture is at the level (−1/−2), 4.85 eV above the valence-band top and 1.79 eV below the conduction-band bottom. That isn't among the levels above, since the state at a charge of −1 misses being stable by 0.11 eV where it comes nearest. In that state, with one unpaired electron and 50% of the atoms' spin on one In, it has 4 O at 2.26 to 2.30 Å and 4 F at 2.68 to 2.72 Å, where Y had 4 O at 2.26 Å and 4 F at 2.43 Å.", "That near the valence-band top, and at so high a charge, (+3/+2) may not lie in the gap at all, given the error of the correction for the cell's size.", "HSE06 often makes so wide a gap too narrow, by a few tenths of an eV or, in the widest, by over 2 eV, so levels may lie further from one edge or both than is given, and one just inside the true gap may be missed.", "The search can miss holes that are trapped on separate anions, and the hybrid was given a further start for them only where its notes say so, on one choice of atoms. So a state with several holes may lie lower than any here, by some tenths of an eV or more, which would move or add levels on the valence band's side.", "At a charge of +2, some of the holes are in a bond between the host's own O atoms. In HSE06 the lowest such bond that we found in the perfect crystal, calculated likewise, has its own level (+2/0) 0.91 eV above the valence-band top."], "on DD-RSH-CAM": ["Our DFT code then relaxed the perfect cell and eight of the defect's structures in DD-RSH-CAM, on the same lattice. The perfect cell's atoms moved by up to 0.01 Å, which gained 0.02 eV, and the defect's structures were given the same moves beforehand. The valence-band top and the gap of 8.52 eV are DD-RSH-CAM's by our DFT code for the crystal's own cell, whose atoms were relaxed likewise, but on a k-mesh and with its symmetry kept. That hardly changed the gap. DD-RSH-CAM's share of exact exchange falls from 100% at short range to 31% at long range, which is the inverse of the crystal's electronic permittivity, and is half way between at 0.3 Å.", "The study in r²SCAN has these doubts. At a charge of +3, some of the holes are in a bond between the host's own O atoms. In r²SCAN the lowest such bond that we found in the perfect crystal, calculated likewise, has its own level (+2/0) 0.69 eV above the valence-band top. The defect's state in r²SCAN lies 0.63 eV higher than it would with such holes in such bonds far away, so that method counts no charge from +3 up. A hole traps itself beside it by 1.11 eV, and in the perfect crystal by 0.97 eV, so the defect hardly binds it, and the energy and levels at a charge of +1 aren't counted. Whether a charge more positive than 0 is stable isn't known, since that turns on an energy that this method can't give. The hybrid started only from its structures and what those became in the other hybrid, so a level beside a charge of +1 isn't settled here either.", "A charge of +3 isn't counted, since in r²SCAN the last carrier at +3 lies on the host, and is repelled by the defect.", "At each structure's end our DFT code searched for a lower electronic state, with the net spin free. The atoms were held in that search, so it can miss a state that is lower only once they have moved. For the states that count it found none more than 0.03 eV lower.", "At a charge of +1 the defect was also relaxed from the structure and spin that it has in HSE06, which gave no clearly lower state that it holds tightly.", "With r²SCAN, VASP also relaxed the states that are stable or nearly so in a larger supercell, of 132 atoms whose images lie 12.8 Å apart, and corrected them likewise. That changed their energies by +0.21 eV at +3, +0.09 eV at +2, +0.02 eV at +1, +0.01 eV at 0, −0.01 eV at −1 and −0.04 eV at −2. DD-RSH-CAM wasn't run in that cell, and its energies at those charges are given the same changes. A still larger cell might move a level by up to as much again, either way. Any other charge takes the change of the nearest one that was repeated without a trapped carrier. Where its own hole is spread and not trapped, that state takes the change of the one without it.", "As the Fermi level rises through the gap, the defect's charge seems to go from +3 to +2, then 0, then −2. (+3/+2) isn't settled, and came out 1.58 eV above the valence-band top and 6.95 eV below the conduction-band bottom. (+2/0) isn't settled, and came out 2.34 eV above the valence-band top and 6.18 eV below the conduction-band bottom. It takes more than one electron at once (negative U), and there the charge +1 lies 0.30 eV higher. (0/−2) lies 6.22 eV above the valence-band top and 2.30 eV below the conduction-band bottom. It takes more than one electron at once (negative U), and there the charge −1 lies 0.10 eV higher.", "Counting from the valence-band top, the study from r²SCAN's energies, in HSE06's gap of 6.6 eV, has (+3/+2) at 0.17 eV; (+2/+1) unsettled at 0.59 eV; (+1/0) at 1.11 eV; (0/−2) at 5.01 eV. That puts (+3/+2) 6.47 eV, (+1/0) 5.53 eV and (0/−2) 1.63 eV below HSE06's conduction-band bottom. That study's energy at a charge of +1 isn't plain r²SCAN's, whose self-interaction tends to spread a carrier. The trapped hole's energy is taken from its orbital, as calculated in the same structure without that carrier. Not all of that study's levels are settled.", "At a charge of 0, it has 4 O at 2.09 to 2.24 Å and 1 F at 2.36 Å, where Y had 4 O at 2.26 Å and 4 F at 2.43 Å (of which 3 F are now 2.69 Å away). At a charge of +2, it has 3 O at 2.07 to 2.11 Å and 4 F at 2.13 to 2.39 Å, where Y had 4 O at 2.26 Å and 4 F at 2.43 Å (of which 1 O is now 2.70 Å away), and lies 0.4 Å off the site, and one O atom has moved 1.4 Å off its site, and two O have formed a bond of 1.44 Å. At a charge of −2, it has 4 O at 2.43 to 2.54 Å and 4 F at 2.75 to 2.80 Å, where Y had 4 O at 2.26 Å and 4 F at 2.43 Å. At a charge of +3, with one unpaired electron and 94% of the atoms' spin on two O, it has 3 O at 2.10 to 2.19 Å and 4 F at 2.10 to 2.31 Å, where Y had 4 O at 2.26 Å and 4 F at 2.43 Å (of which 1 O is now 2.75 Å away), and lies 0.5 Å off the site, and one O atom has moved 1.3 Å off its site, and two O have formed a bond of 1.28 Å.", "The defect's own relaxation in DD-RSH-CAM gained 0.26 eV at +3, 0.07 eV at +2, 0.22 eV at +1, 0.05 eV at 0, 0.06 eV at −1 and 0.04 eV at −2. With self-interaction taken out, the study in r²SCAN traps a hole 1.11 eV from the valence-band top, at a charge of +1. Methods can differ by half an eV or more on such a carrier, even on one structure.", "The following capture's numbers are only for information, and aren't settled, since one of its two states isn't counted as stable. At a charge of +2 the defect can capture an electron from the conduction-band bottom, which frees 5.88 eV. The atoms then move, by 8.0 amu^½ Å in mass-weighted distance, and give 5.02 eV to phonons, so the emission peaks at 0.86 eV. Of that relaxation, 0.37 eV is the correction for the cell's size, mostly for the ions' polarisation beyond it. The motion and its forces are only those within the cell. Any error in DD-RSH-CAM's gap passes into these energies. So this capture's relaxation may include a step from one well to another, which one pair of parabolas doesn't describe, and no phonon energy, Huang–Rhys factor, barrier or width is given. This capture is at the level (+2/+1), 2.64 eV above the valence-band top and 5.88 eV below the conduction-band bottom. That isn't among the levels above, since the state at a charge of +1 misses being stable by 0.30 eV where it comes nearest. In that state, with one unpaired electron and 85% of the atoms' spin on one O, it has 3 O at 2.09 Å and 4 F at 2.16 to 2.55 Å, where Y had 4 O at 2.26 Å and 4 F at 2.43 Å (of which 1 O is now 2.67 Å away).", "In our tests on oxides of Zn, Cd or main-group metals, DD-RSH-CAM's gap was usually wider than the measured one, in nine of them by 0.7 eV on average. So this gap may be too wide, and levels may lie nearer one edge or both than is given.", "The search can miss holes that are trapped on separate anions, and the hybrid was given a further start for them only where its notes say so, on one choice of atoms. So a state with several holes may lie lower than any here, by some tenths of an eV or more, which would move or add levels on the valence band's side.", "At a charge of +2, some of the holes are in a bond between the host's own O atoms. In DD-RSH-CAM the lowest such bond that we found in the perfect crystal, calculated likewise, has its own level (+2/0) 2.20 eV above the valence-band top."]}, "run_times": ["HSE06 single point, with a search for lower states, in our DFT code, 2 runs (66 atoms): 251 to 418 s each on 8 vCPUs (AMD EPYC, Intel Xeon).", "HSE06 relaxation, with a search for lower states, in our DFT code, 8 runs (66 atoms): 174 to 1,391 s each on 8 vCPUs (AMD EPYC, Intel Xeon).", "HSE06 band edges of the host in our DFT code (6 atoms): 12 s on 16 vCPUs (AMD EPYC).", "HSE06 relaxation of the host's own cell in our DFT code (6 atoms): 43 s on 8 vCPUs (AMD EPYC).", "HSE06 band edges of the host in our DFT code (6 atoms): 22 s on 8 vCPUs (AMD EPYC).", "DD-RSH-CAM single point, with a search for lower states, in our DFT code, 2 runs (66 atoms): 415 to 804 s each on 8 vCPUs (AMD EPYC).", "DD-RSH-CAM relaxation, with a search for lower states, in our DFT code, 9 runs (66 atoms): 368 to 6,526 s each on 8 vCPUs (AMD EPYC, Intel Xeon).", "DD-RSH-CAM band edges of the host in our DFT code (6 atoms): 27 s on 16 vCPUs (AMD EPYC).", "DD-RSH-CAM relaxation of the host's own cell in our DFT code (6 atoms): 59 s on 8 vCPUs (AMD EPYC).", "DD-RSH-CAM band edges of the host in our DFT code (6 atoms): 104 s on 8 vCPUs (Intel Xeon).", "HSE06 single point of a reference in our DFT code, 2 runs (1 to 2 atoms): 26 to 32 s each on 8 vCPUs (AMD EPYC).", "r²SCAN single point, with a search for lower states, in our DFT code, 6 runs (66 atoms): 31 to 89 s each on 8 vCPUs (AMD EPYC, Intel Xeon).", "r²SCAN single point of a reference in our DFT code, 2 runs (1 to 2 atoms): 4 to 7 s each on 8 vCPUs (AMD EPYC).", "G₀W₀ of the host in our DFT code (6 atoms): 42 s on 16 vCPUs (AMD EPYC).", "G₀W₀ of a doped supercell in our DFT code, 3 runs (66 atoms): 56 to 231 s each on 16 vCPUs (AMD EPYC, Intel Xeon)."]}